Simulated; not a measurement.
{"formula": "La2Pd4AuSi3", "space_group": "P-4m2", "property": "electric field gradients and quadrupole couplings", "method": {"name": "r²SCAN", "program": "our DFT code", "known_error": "These runs use's own PAW data, which differ from the ground state's."}, "notes": ["The gradients are for atoms at rest. Vzz is the tensor's principal value of largest size. A coupling is the size of eQVzz/h, for the isotope's tabulated quadrupole moment Q (Stone, IAEA, INDC(NDS)-0833, 2021). A site's number counts its element's sites in the structure's order.", "Spin–orbit coupling is left out, which can move the gradients at and beside Au. In our tests it moved some heavy elements' by next to nothing, and Bi's in Bi₂Se₃ by over half."], "caution": "Some of these results are doubtful; see the notes after them.", "values": {"sites": {"La": {"Vzz_1e21_V_per_m2": -4.05, "asymmetry": 0.55, "isotope": "139La", "quadrupole_coupling_size_MHz": 20.2, "highest_NQR_line_MHz": 4.18}, "Pd1": {"Vzz_1e21_V_per_m2": 3.27, "asymmetry": 0.0, "isotope": "105Pd", "quadrupole_coupling_size_MHz": 52.2, "highest_NQR_line_MHz": 15.7}, "Pd2": {"Vzz_1e21_V_per_m2": 3.5, "asymmetry": 0.0, "isotope": "105Pd", "quadrupole_coupling_size_MHz": 55.9, "highest_NQR_line_MHz": 16.8}, "Pd3": {"Vzz_1e21_V_per_m2": 6.12, "asymmetry": 0.26, "isotope": "105Pd", "quadrupole_coupling_size_MHz": 97.6, "highest_NQR_line_MHz": 28.9}, "Au": {"Vzz_1e21_V_per_m2": 17.2, "asymmetry": 0.0, "Vzz_axis": "along c", "isotope": "197Au", "quadrupole_coupling_size_MHz": 227, "highest_NQR_line_MHz": 114}, "Si1": {"Vzz_1e21_V_per_m2": -3.02, "asymmetry": 0.0}, "Si2": {"Vzz_1e21_V_per_m2": -0.92, "asymmetry": 0.37}}}, "structure": {"cell": {"a": 4.322, "c": 10.211}, "sites": [["La", "2g", 0, 0.5, 0.2554], ["Pd", "1a", 0, 0, 0], ["Pd", "1b", 0.5, 0.5, 0], ["Pd", "2g", 0, 0.5, 0.6498], ["Au", "1c", 0.5, 0.5, 0.5], ["Si", "1d", 0, 0, 0.5], ["Si", "2g", 0, 0.5, 0.8819]], "relaxed_in": "r²SCAN", "starting_structure": "a calculated one from the Alexandria database"}, "ground_state": {"method": "r²SCAN", "program": "our DFT code", "energy_above_hull_meV_per_atom": 71, "magnetic_order": "none"}, "notes_on_the_results": {"notes": ["By Löwdin's projections in our DFT code, Au's d orbitals hold 9.64 electrons, and dxy + dx²−y² − (dxz + dyz)/2 − dz² is +0.01, with z along the axis of Vzz. These counts move charge from anions to cations, so they compare only between sites with like neighbours, and to about 0.03 electron. A positive imbalance makes Vzz more positive, but uneven p orbitals, which aren't counted, often outweigh it.", "The gradient at Pd1, Pd2 and Pd3 is what is left of large parts that cancel. In our repeats of gradients over 0.3 × 10²¹ V/m² that passed our other checks, our DFT code's and VASP's sizes differed by over a quarter at 3 of 36 sites of Pd.", "The gradient at Au is less sure than the known error says. Those of linear gold(I) were 11 to 38% too small, and those of square-planar gold(III) up to 1.9 mm/s off, most of all where the measured one is near zero.", "At La, Pd1, Pd2, Pd3, Si1 and Si2, a coarser mesh of k-points may change the gradient by up to a quarter, or by 0.04 × 10²¹ V/m² where it is small."]}, "run_times": {"this_property": ["Our DFT code, r²SCAN single point with electric field gradients (10 atoms, 2,048 k-points): 2.5 min on 4 vCPUs (Intel Xeon).", "Our DFT code, r²SCAN single point with electric field gradients on a coarser k-mesh as a check (10 atoms, 968 k-points): 99 s on 4 vCPUs (Intel Xeon).", "Our DFT code, r²SCAN single point (10 atoms, 486 k-points): 50 s on 4 vCPUs (Intel Xeon).", "Together these used 20 vCPU-minutes."]}}